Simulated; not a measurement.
{"formula": "Ba3AlO5", "space_group": "I4/mcm", "property": "surface energy and work function", "of": {"face": "(1 1 0)", "terminations": ["Ba, with Ba2O2 at 0.75 Å beneath it as cut", "2 O, with Ba2Al2O4 at 1.38 Å beneath it as cut"]}, "method": {"name": "r²SCAN on a slab", "program": "dft", "known_error": "In our r²SCAN tests on four faces of Fe and Ni, work functions were 0.25 to 1.0 eV too low, and Fe's mean surface energy matched measurement; other magnets' are untested."}, "notes": ["The slab was started in the crystal's magnetic order, and no other was tried at the face.", "The surface stress is rough: in our test on one face of a metal, it went from 0.8 to 1.9 N/m with the mesh and the thickness.", "The moments are sizes, for each element's outermost atoms, however deep those lie. Each is within a sphere whose radius is about 0.4 of its atom's shortest bond, so a change in that bond at the face changes the value by that alone.", "The cut breaks 26.8 Ba–O (2.64 to 3.03 Å) bonds per nm², for the two new faces together.", "The slab's two sides differ, so its energy and stress are their means, and any pair of numbers is in the order of the terminations.", "The slab is bare and stoichiometric. A learned potential (PET-OMat) chose its cut and starting positions, from which r²SCAN relaxed it, with its middle held. A reconstruction may have been missed, and no other thickness was tried.", "The remaining notes are on the crystal's structure and ground state.", "Without a U, r²SCAN can turn an insulating oxide or halide with moments into a metal.", "r²SCAN can give a metal moments that are too large, or that the real one lacks, and can choose the wrong order."], "structure": {"cell": {"a": 7.23, "c": 11.661}, "sites": [["Ba", "4a", 0, 0, 0.25], ["Ba", "8h", 0.1769, 0.6769, 0], ["Al", "4b", 0, 0.5, 0.25], ["O", "4c", 0, 0, 0], ["O", "16l", 0.1345, 0.6345, 0.3449]], "relaxed_in": "r²SCAN", "starting_structure": "a calculated one from the Alexandria database", "slab": {"atoms": 54, "thickness_A": 15.3, "surface_cell": {"a": 7.75, "b": 7.75, "gamma": 97.5}}}, "values": {"mean_surface_energy_J_per_m2": 0.74, "work_function_eV": [2.51, 5.71], "mean_tensile_surface_stress_averaged_over_directions_N_per_m": 0.0, "outer_atoms_move_out_from_slab_middle_A": [{"Ba": -0.19}, {"O": -0.21}], "moment_within_spheres_of_topmost_atoms_μB": [{"O": 0.01}, {"O": 0.55}], "their_moment_within_spheres_in_the_crystal_μB": [{"O": 0.43}, {"O": 0.13}]}, "ground_state": {"method": "r²SCAN", "program": "dft", "energy_above_hull_meV_per_atom": 55, "magnetic_order": "ferromagnetic"}, "notes_on_the_results": {"notes": ["Another cut of this face gives 0.71 J/m², as the mean of its two sides."]}, "run_times": {"this_property": ["The learned potential PET-OMat, first guess at the structure, which DFT may not use (18 atoms): 10 s on 4 vCPUs (AMD EPYC).", "The learned potential PET-OMat, screening and relaxations of candidate slabs, 3 runs (at most 96 atoms): from 59 s (1 face) to 9.9 min (13 faces) on 16 vCPUs (AMD EPYC), summing to 12 min.", "r²SCAN relaxation in a fixed cell, 5 runs (25 k-points, spin-polarised, cell with vacuum): from 34 s (36 atoms, 5 steps) to 3.9 min (36 atoms, 8 steps) on 16 vCPUs (AMD EPYC), summing to 11 min.", "r²SCAN single point, 8 runs (spin-polarised): from 49 s (18 atoms, 637 k-points) to 5.7 min (36 atoms, 56 k-points, cell with vacuum) on 16 vCPUs (AMD EPYC), summing to 17 min.", "Together these used 11 vCPU-hours.", "These runs were for 5 cuts of its faces together."]}}